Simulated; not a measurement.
{"formula": "Na3SbS3", "space_group": "P2_13", "property": "electric field gradients and quadrupole couplings", "method": {"name": "r²SCAN", "program": "dft", "known_error": "In our tests on 74 crystals, 83 quadrupole couplings of various elements lay typically 10% from the measured ones, and within 25% four times in five, though small ones can be far off."}, "notes": ["The gradients are for atoms at rest. Vzz is the tensor's principal value of largest size. A coupling is the size of eQVzz/h, for the isotope's tabulated quadrupole moment Q (Stone, IAEA, INDC(NDS)-0833, 2021). A site's number counts its element's sites in the structure's order.", "Spin–orbit coupling is left out, which can move the gradients at and beside Sb. In our tests it moved some heavy elements' by next to nothing, and Bi's in Bi₂Se₃ by over half.", "The remaining notes are on the crystal's structure and ground state.", "A real form can lie above another if it is made at high pressure or temperature. DFT can also misrank two forms, as r²SCAN puts rutile above anatase, and hcp Co above bcc.", "The gap in r²SCAN is typically 20 to 30% too narrow, by our tests."], "values": {"sites": {"Na1": {"Vzz_1e21_V_per_m2": -0.011, "asymmetry": 0.0, "isotope": "23Na", "quadrupole_coupling_size_MHz": 0.028, "highest_NQR_line_MHz": 0.014}, "Na2": {"Vzz_1e21_V_per_m2": -0.137, "asymmetry": 0.0, "isotope": "23Na", "quadrupole_coupling_size_MHz": 0.346, "highest_NQR_line_MHz": 0.173}, "Na3": {"Vzz_1e21_V_per_m2": -0.33, "asymmetry": 0.0, "isotope": "23Na", "quadrupole_coupling_size_MHz": 0.829, "highest_NQR_line_MHz": 0.414}, "Sb": {"Vzz_1e21_V_per_m2": -24.6, "asymmetry": 0.0, "Vzz_axis": "along ⟨111⟩", "isotope": "121Sb", "quadrupole_coupling_size_MHz": 323, "highest_NQR_line_MHz": 97.0}, "S": {"Vzz_1e21_V_per_m2": 12.9, "asymmetry": 0.1, "isotope": "33S", "quadrupole_coupling_size_MHz": 21.6, "highest_NQR_line_MHz": 10.8}}}, "structure": {"cell": {"a": 8.661}, "sites": [["Na", "4a", 0.0603, 0.0603, 0.0603], ["Na", "4a", 0.5691, 0.5691, 0.5691], ["Na", "4a", 0.8261, 0.8261, 0.8261], ["Sb", "4a", 0.2843, 0.2843, 0.2843], ["S", "12b", 0.0146, 0.2496, 0.3574]], "relaxed_in": "r²SCAN", "starting_structure": "a calculated one from the Materials Project"}, "ground_state": {"method": "r²SCAN", "program": "dft", "energy_above_hull_meV_per_atom": 8, "magnetic_order": "none"}, "notes_on_the_results": {"notes": ["Among the atoms of Sb, Vzz lies along 4 different directions.", "By Löwdin's projections, Sb's p orbital along the axis of Vzz holds 1.06 electrons, and the two across it 0.77 each on average. These counts move charge from anions to cations, so they compare only between sites with like neighbours, and to about 0.03 electron. In our tests such counts followed large changes of a gradient, but not always those of about 10%.", "The remaining notes are on the crystal's structure and ground state.", "The crystal lies 8 meV per atom above another structure of this formula, one built by analogy with a form of Na₃SbO₃, in space group I-43m."]}, "run_times": {"this_property": ["r²SCAN single point with electric field gradients (28 atoms, 54 k-points): 19 s on 4 vCPUs (AMD EPYC).", "r²SCAN single point (28 atoms, 54 k-points): 30 s on 4 vCPUs (AMD EPYC).", "Together these used 3.3 vCPU-minutes."]}}